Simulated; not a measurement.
{"formula": "SrCaMnTiO6", "space_group": "Pma2", "property": "magnetic ordering temperature, exchange couplings and magnons", "method": {"name": "r²SCAN+U (U = 1.7 eV on Mn and 1.4 eV on Ti) fit to collinear orders' energies, with a classical Monte Carlo", "program": "The DFT code and UppASD 6.0.2", "known_error": "On oxides and fluorides with a U it was mostly too low, and came within a quarter of the measured ordering temperature for 7 of 9 in our first test but only 1 of 11 in a second, where it gave 0.1 to 2 times the measured one, and it was far too high for a ferromagnetic iodide."}, "notes": ["The couplings are from the energies of collinear orders, with the relaxed crystal held. 16 runs were made, in cells of up to 40 atoms. The k-meshes have 18 to 36 points.", "The magnons are from linear spin-wave theory without anisotropy.", "The Curie–Weiss temperature is much rougher than an ordering temperature, and can have the wrong sign where couplings compete.", "A coupling's neighbours are the number of such pairs that an atom of its first site has, on average.", "With the same couplings, quantum spins S would have mean-field and Curie–Weiss temperatures (S + 1)/S times as large as these classical ones.", "With a U the couplings and magnons may still be too strong. Classical spins order too low, which can hide that in the temperature.", "The remaining notes are on the crystal's structure and ground state.", "In our tests on oxides, the gap in r²SCAN with a U missed measured ones by 0.5 eV on average, and was about as often too wide as too narrow.", "r²SCAN+U can choose the wrong magnetic order, or give one to a crystal that really has none."], "caution": "Some of these results are doubtful; see the notes after them.", "structure": {"cell": {"a": 5.401, "b": 5.431, "c": 7.605}, "sites": [["Sr", "2c", 0.25, 0.2466, 0], ["Ca", "2c", 0.25, 0.2539, 0.488], ["Mn", "2c", 0.25, 0.7519, 0.2488], ["Ti", "2c", 0.25, 0.7517, 0.7399], ["O", "2a", 0, 0, 0.2218], ["O", "2a", 0, 0, 0.7679], ["O", "2b", 0, 0.5, 0.2851], ["O", "2b", 0, 0.5, 0.7106], ["O", "2c", 0.25, 0.704, 0.0021], ["O", "2c", 0.25, 0.8141, 0.4901]], "relaxed_in": "r²SCAN+U (U = 1.7 eV on Mn and 1.4 eV on Ti)", "starting_structure": "a calculated one from the Materials Project"}, "values": {"neel_temperature_K": 42, "mean_field_temperature_K": 91, "curie_weiss_temperature_K": -111, "model_keeps_the_order": true, "magnon_bandwidth_meV": 16, "fastest_magnon_speed_km_per_s": 6.6, "slowest_magnon_speed_km_per_s": 1.6, "mean_spins_with_what_they_induce_μB": {"Mn": 3.0}, "chief_couplings": [{"pair": "Mn–Mn", "distance_Å": 3.81, "neighbours": 2, "spins": "opposed", "J_meV": -8.9}, {"pair": "Mn–Mn", "distance_Å": 3.84, "neighbours": 2, "spins": "opposed", "J_meV": -4.0}, {"pair": "Mn–Mn", "distance_Å": 5.4, "neighbours": 2, "spins": "parallel", "J_meV": -1.0}, {"pair": "Mn–Mn", "distance_Å": 5.43, "neighbours": 2, "spins": "parallel", "J_meV": -0.8}, {"pair": "Mn–Mn", "distance_Å": 7.61, "neighbours": 2, "spins": "opposed", "J_meV": -0.09}, {"pair": "Mn–Mn", "distance_Å": 7.66, "neighbours": 4, "spins": "parallel", "J_meV": 0.3}]}, "ground_state": {"method": "r²SCAN+U", "program": "dft", "energy_above_hull_meV_per_atom": 30, "magnetic_order": "antiferromagnetic"}, "notes_on_the_results": {"notes": ["They are fitted to E = −Σ J e·e over pairs of unit vectors, so a positive J favours parallel spins. There are 6 couplings, out to 7.7 Å, which take in those of longer bonds. The fit misses the energies by 0.05 meV per spin, where those energies span 26 meV per spin.", "All of one atom's couplings add up to: Mn +23.4 meV. In such a sum each counts as positive where it favours this order. In the model, parallel spins lie 26 meV per spin above this order, with the structure held.", "In the model this order is stable against every small turn, so no spiral, canting or other order lies lower.", "In one direction its order has next to no stiffness, since its layers or chains are hardly coupled or since couplings cancel, and a lone layer or chain of such spins never quite orders. So the Monte Carlo's figure is only an estimate: the temperature at which the order spreads across the finite sample that was simulated, or across one of its layers. Whether and where the real crystal orders would depend on its anisotropy and on quantum fluctuations, which are left out.", "The remaining notes are on the crystal's structure and ground state.", "Another structure of this formula, one from the Materials Project in space group P2_1, lies 19 meV per atom below the crystal."]}, "run_times": {"this_property": ["r²SCAN+U single point, 4 runs (spin-polarised): from 25 s (20 atoms, 36 k-points) to 54 s (40 atoms, 18 k-points) on 4 vCPUs (AMD EPYC), summing to 2.5 min.", "r²SCAN+U single point, 12 runs (40 atoms, spin-polarised): from 17 s to 28 s (both of those: 24 k-points) on 16 vCPUs (AMD EPYC), summing to 4.3 min.", "UppASD, classical Heisenberg Monte Carlo temperature scan with the model's ground state and spin waves (4 spins and 28 couplings per cell, supercells of some thousands of spins): 51 s on 16 vCPUs (AMD EPYC).", "Together these used 93 vCPU-minutes."]}}